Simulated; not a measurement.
{"formula": "Eu5Cd2Sb5F", "space_group": "Cmcm", "property": "electric field gradients and quadrupole couplings", "method": {"name": "r²SCAN+rVV10", "program": "dft", "known_error": "In our tests on 74 crystals, none a known magnet or with a U, 83 quadrupole couplings lay typically 10% from the measured ones, but small ones can be far off, and in four salts with nearly degenerate d orbitals Fe's Mössbauer splittings were mostly 1.6 to 3 times too large."}, "notes": ["The gradients are for atoms at rest. Vzz is the tensor's principal value of largest size. A coupling is the size of eQVzz/h, for the isotope's tabulated quadrupole moment Q (Stone, IAEA, INDC(NDS)-0833, 2021). A site's number counts its element's sites in the structure's order.", "Spin–orbit coupling is left out, which can move the gradients at and beside Eu and Sb. In our tests it moved some heavy elements' by next to nothing, and Bi's in Bi₂Se₃ by over half.", "We haven't compared a gradient at Eu with measurement, so the known error doesn't cover it.", "The gradients are those of the magnetic state, whose order, uneven filling of the orbitals or slight distortion can give a site a gradient or an asymmetry that the structure's symmetry forbids. Where it makes a site's atoms differ, the largest is given. An NQR line leaves out the hyperfine field of that order, which would split it.", "The remaining notes are on the crystal's structure and ground state.", "r²SCAN puts Eu's filled 4f levels too high, which narrows the gap of a compound of divalent Eu or closes it, and its volume can be 5% too small."], "caution": "Some of these results are doubtful; see the notes after them.", "values": {"sites": {"Eu1": {"Vzz_1e21_V_per_m2": -4.57, "asymmetry": 0.99, "isotope": "151Eu", "quadrupole_coupling_size_MHz": 99.8, "highest_NQR_line_MHz": 26.4}, "Eu2": {"Vzz_1e21_V_per_m2": 7.74, "asymmetry": 0.18, "isotope": "151Eu", "quadrupole_coupling_size_MHz": 169, "highest_NQR_line_MHz": 50.3}, "Eu3": {"Vzz_1e21_V_per_m2": 5.82, "asymmetry": 0.41, "isotope": "151Eu", "quadrupole_coupling_size_MHz": 127, "highest_NQR_line_MHz": 36.9}, "Eu4": {"Vzz_1e21_V_per_m2": -5.13, "asymmetry": 0.22, "isotope": "151Eu", "quadrupole_coupling_size_MHz": 112, "highest_NQR_line_MHz": 33.3}, "Cd": {"Vzz_1e21_V_per_m2": 3.87, "asymmetry": 0.21}, "Sb1": {"Vzz_1e21_V_per_m2": -14.9, "asymmetry": 0.83, "Vzz_axis": "along a", "isotope": "121Sb", "quadrupole_coupling_size_MHz": 196, "highest_NQR_line_MHz": 53.3}, "Sb2": {"Vzz_1e21_V_per_m2": -19.9, "asymmetry": 0.09, "Vzz_axis": "at 88° to its shortest bond (to Cd)", "isotope": "121Sb", "quadrupole_coupling_size_MHz": 261, "highest_NQR_line_MHz": 78.1}, "Sb3": {"Vzz_1e21_V_per_m2": 30.4, "asymmetry": 0.73, "Vzz_axis": "towards a neighbouring Sb", "isotope": "121Sb", "quadrupole_coupling_size_MHz": 399, "highest_NQR_line_MHz": 110}, "F": {"Vzz_1e21_V_per_m2": 1.11, "asymmetry": 0.14}}}, "structure": {"cell": {"a": 4.655, "b": 21.529, "c": 14.592}, "sites": [["Eu", "4a", 0, 0, 0], ["Eu", "4c", 0, 0.0937, 0.25], ["Eu", "4c", 0, 0.9004, 0.25], ["Eu", "8f", 0, 0.2697, 0.1206], ["Cd", "8f", 0, 0.3696, 0.5836], ["Sb", "4c", 0, 0.7064, 0.25], ["Sb", "8f", 0, 0.1509, 0.5237], ["Sb", "8f", 0, 0.4978, 0.6499], ["F", "4c", 0, 0.3447, 0.25]], "relaxed_in": "r²SCAN+rVV10", "starting_structure": "a measured one from the Crystallography Open Database"}, "ground_state": {"method": "r²SCAN+rVV10", "program": "dft", "energy_above_hull_meV_per_atom": 0, "magnetic_order": "ferromagnetic", "kind_of_order_is_decided_in_this_method": false}, "notes_on_the_results": {"notes": ["By Löwdin's projections, Sb1's p orbital along the axis of Vzz holds 1.36 electrons, and the two across it 1.33 each on average; Sb2's p orbital along the axis of Vzz holds 1.43 electrons, and the two across it 1.33 each on average; Sb3's p orbital along the axis of Vzz holds 1.02 electrons, and the two across it 1.35 each on average. These counts move charge from anions to cations, so they compare only between sites with like neighbours, and to about 0.03 electron. In our tests such counts followed large changes of a gradient, but not always those of about 10%.", "At Eu1, Eu2, Eu3, Eu4, Cd and F, a coarser mesh of k-points may change the gradient by up to a quarter, or by 0.04 × 10²¹ V/m² where it is small.", "Where the asymmetry is near 1, Vzz's sign and axis say little.", "The remaining notes are on the crystal's structure and ground state.", "The magnetic order is undecided, since the lowest states are too close to rank with confidence.", "Spin–orbit coupling takes the ground state's density of states at the Fermi level from 0.33 to 0.81 per eV per atom. So large a change may come from a sharp peak, and is then unreliable.", "r²SCAN+rVV10 can choose the wrong magnetic order in a metal."]}, "run_times": {"this_property": ["r²SCAN+rVV10 single point with electric field gradients, 2 runs (26 atoms, spin-polarised): 4.8 min (80 k-points) and 7.4 min (144 k-points) on 16 vCPUs.", "r²SCAN+rVV10 single point (26 atoms, 144 k-points, spin-polarised): 9.1 min on 16 vCPUs (Intel Xeon).", "Together these used 5.7 vCPU-hours."]}}